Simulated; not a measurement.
{"formula": "CsNiI3", "space_group": "P6_3/mmc", "property": "surface energy and band edges", "of": {"face": "(1 1 -2 0)", "termination": "I, with CsNiI at 1.92 Å beneath it as cut"}, "method": {"name": "r²SCAN+U+rVV10 (U = 2.4 eV on Ni) on a slab, with HSE06 for the band edges that are marked so", "program": "dft", "known_error": "Magnets with a gap are untested, and on ten faces of other crystals ionisation energies were on average 0.8 eV too low in r²SCAN and 0.4 eV off in HSE06, and up to 1.7 and 1.1 too low. No slab in those tests had a U."}, "notes": ["The slab was started in the crystal's magnetic order, and no other was tried at the face.", "The band edges are the crystal's own, and leave out the face's states in the gap.", "The moments are sizes, for each element's outermost atoms, however deep those lie. Each is within a sphere whose radius is about 0.4 of its atom's shortest bond, so a change in that bond at the face changes the value by that alone.", "The cut parts a slightly buckled plane of atoms, and a face that ends in the whole plane can have very different values.", "The cut breaks 17.3 Cs–I (3.99 to 4.12 Å) bonds per nm², for the two new faces together.", "With a U, the d or f electrons at a face may have several states, and no other was sought.", "The slab is bare and stoichiometric. A learned potential (PET-OMat) chose its cut and starting positions, from which r²SCAN+U+rVV10 relaxed it, with its middle held. A reconstruction may have been missed.", "The remaining notes are on the crystal's structure and ground state.", "In our tests on five chlorides and bromides, the gap in r²SCAN with a U was up to 1.5 eV too narrow.", "With spin–orbit coupling a gap in r²SCAN+U+rVV10 is usually too narrow, so it needn't be nearer the real one than the gap without.", "r²SCAN+U+rVV10 can choose the wrong magnetic order, or give one to a crystal that really has none."], "caution": "The crystal's structure or ground state is in some doubt; see the notes after the results.", "values": {"surface_energy_J_per_m2": 0.23, "ionisation_energy_eV": 5.91, "electron_affinity_eV": 4.1, "ionisation_energy_hse06_eV": 6.26, "electron_affinity_hse06_eV": 3.67, "gap_at_face_eV": 1.61, "filled_surface_states_above_valence_top_eV": 0.2, "tensile_surface_stress_averaged_over_directions_N_per_m": -0.1, "outer_atoms_move_out_from_slab_middle_A": {"I": -0.06}, "moment_within_spheres_of_topmost_atoms_μB": {"Ni": 1.55}, "their_moment_within_spheres_in_the_crystal_μB": {"Ni": 1.54}}, "structure": {"cell": {"a": 7.987, "c": 6.699}, "sites": [["Cs", "2c", "1/3", "2/3", 0.25], ["Ni", "2a", 0, 0, 0], ["I", "6h", 0.84, 0.68, 0.25]], "relaxed_in": "r²SCAN+U+rVV10 (U = 2.4 eV on Ni)", "starting_structure": "a measured one from the Crystallography Open Database", "slab": {"atoms": 60, "thickness_A": 24.0, "surface_cell": {"a": 6.7, "b": 13.82, "gamma": 90.0}}}, "ground_state": {"method": "r²SCAN+U+rVV10", "program": "dft", "energy_above_hull_meV_per_atom": 0, "magnetic_order": "antiferromagnetic"}, "notes_on_the_results": {"notes": ["The values leave out spin–orbit coupling, which takes the crystal's gap from 1.80 to 1.69 eV, and can move both band edges.", "Another cut of this face gives 0.32 J/m².", "The remaining notes are on the crystal's structure and ground state.", "The ground state's band edges weren't searched for again with spin–orbit coupling, so its gap with that may be too wide."]}, "run_times": {"this_property": ["The learned potential PET-OMat, first guess at the structure, which DFT may not use (20 atoms): 12 s on 4 vCPUs (AMD EPYC).", "The learned potential PET-OMat, screening and relaxations of candidate slabs, 4 runs: from 48 s (at most 96 atoms, 1 face) to 4.1 min (at most 128 atoms, 3 faces) on 16 vCPUs, summing to 9.3 min.", "r²SCAN+U+rVV10 relaxation in a fixed cell, 11 runs (spin-polarised, cell with vacuum): from 38 s (20 atoms, 9 k-points, 5 steps) to 14 min (100 atoms, 4 k-points, 14 steps) on 16 vCPUs, summing to 53 min.", "r²SCAN+U+rVV10 relaxation in a fixed cell (100 atoms, 6 k-points, spin-polarised, cell with vacuum, 13 steps): 20 min on 32 vCPUs (AMD EPYC).", "r²SCAN+U+rVV10 single point, 23 runs (spin-polarised): from 9 s (20 atoms, 24 k-points) to 9.9 min (100 atoms, 6 k-points, cell with vacuum) on 16 vCPUs, summing to 55 min.", "r²SCAN+U+rVV10 single point (20 atoms, 4 k-points, spin-polarised, cell with vacuum): 69 s on 4 vCPUs (AMD EPYC).", "r²SCAN+U+rVV10 single point with band energies, 6 runs (spin-polarised, cell with vacuum): from 2.0 min (40 atoms, 9 k-points, bands at 16 k-points) to 21 min (100 atoms, 6 k-points, bands at 14 k-points) on 16 vCPUs (AMD EPYC), summing to 70 min.", "r²SCAN+U+rVV10 single point with band energies (20 atoms, 12 k-points, bands at 1 k-point, spin-polarised): 27 s on 4 vCPUs (AMD EPYC).", "HSE06 single point with band energies (20 atoms, 12 k-points, bands at 3 k-points, spin-polarised): 54 s on 32 vCPUs (AMD EPYC).", "HSE06 single point, 5 runs (spin-polarised, cell with vacuum): from 73 s (20 atoms, 4 k-points) to 10 min (60 atoms, 2 k-points) on 16 vCPUs (AMD EPYC), summing to 26 min.", "HSE06 single point (60 atoms, 4 k-points, spin-polarised, cell with vacuum): 14 min on 32 vCPUs (AMD EPYC).", "Together these used 76 vCPU-hours.", "These runs were for 6 cuts of its faces together."]}}